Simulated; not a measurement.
{"formula": "Ca2In3Ga2", "space_group": "C2/m", "property": "plasma frequency and Fermi velocity", "method": {"name": "r²SCAN", "program": "The DFT code and BoltzTraP2 26.3.1", "known_error": "In our tests on 28 metals, its plasma frequencies missed the measured ones by 13% in the median and were mostly too high, most of all in the magnets Fe and FeSn, at 1.7 and 2.6 times the measured."}, "notes": ["BoltzTraP2 interpolated the bands from 2496 irreducible k-points. The sums over the Fermi surface are at 300 K, without spin–orbit coupling. The plasma frequency is Drude's, unscreened. All electrons are taken to have one mean free path λ, which isn't calculated. Correlations that make electrons heavier are left out."], "values": {"plasma_frequency_eV": 5.12, "rms_fermi_velocity_1e5_m_per_s": 7.65, "resistivity_times_mean_free_path_1e-16_ohm_m2": 15.1, "lowest_plasma_frequency_eV": 3.96, "highest_plasma_frequency_eV": 5.89, "resistivity_times_mean_free_path_along_best_axis_1e-16_ohm_m2": 12.2, "resistivity_times_mean_free_path_along_worst_axis_1e-16_ohm_m2": 21.4}, "structure": {"cell": {"a": 11.082, "b": 4.472, "c": 6.955, "beta": 97.16}, "sites": [["Ca", "4i", 0.375, 0, 0.6658], ["In", "2a", 0, 0, 0], ["In", "4i", 0.31, 0, 0.1553], ["Ga", "4i", 0.0853, 0, 0.6386]], "relaxed_in": "r²SCAN", "starting_structure": "a calculated one from the Alexandria database"}, "ground_state": {"method": "r²SCAN", "program": "dft", "energy_above_hull_meV_per_atom": 84, "magnetic_order": "none"}, "notes_on_the_results": {"notes": ["The plasma frequency is 5.89 eV at 4° from [101], 5.34 along b and 3.96 at 22° from [10−1], with a root mean square of 5.12. On their own k-mesh, these sums have 0.42 states per eV and atom at the Fermi level.", "The resistivity times λ is 12.2 × 10⁻¹⁶ Ω m² along [101], 14.2 along b and 21.4 at 25° from [10−1], with a harmonic mean of 15.1."]}, "run_times": {"this_property": ["r²SCAN single point with band energies, 7 runs (7 atoms, 288 k-points): from 9 s (bands at 320 k-points) to 31 s (bands at 2,496 k-points) on 16 vCPUs, summing to 1.7 min.", "BoltzTraP2, band interpolation and Boltzmann transport, 4 runs (7 atoms): from 5 s (5 bands, 353 irreducible k-points) to 27 s (5 bands, 2,496 irreducible k-points) on 4 vCPUs (AMD EPYC), summing to 48 s.", "Together these used 30 vCPU-minutes."]}}